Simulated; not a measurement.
{"material": "P-3m1 PtSe₂(0001) on Pnma SrIn₂O₄(100)", "family": "metals on semiconductors and insulators", "design": {"substrate": "SrIn2O4", "film": "PtSe2", "fit": 1}, "method": "One abrupt interface between two stoichiometric slabs in vacuum, at 0 K, with the film strained to the substrate. Indices are on the axes of each space group's standard setting. Each crystal was relaxed beforehand in r²SCAN+rVV10 in VASP. The learned potential PET-MAD ranked its faces and endings, and with D3 chose the arrangement, and but for magnetic metals and some other magnets set the film's thinning and inner displacements and each slab's far face, which DFT holds as they are. r²SCAN+rVV10 in our DFT code (PAW, 480 eV, dipole correction) relaxed up to 6 Å on each side of the interface, and the same atoms of each slab alone, for up to three pairs of endings. The values are those of the pair with the highest work of separation less the cost of its two cuts, which is the potential's less what the bare slabs gain in DFT. Band edges are those of the unstrained bulk crystals in HSE06, plus any spin–orbit shift from r²SCAN in VASP, lined up by the atoms' potentials in each slab's middle, and followed to the interface along any field there.", "check_against_measurements": {"summary": "The barriers were compared with published measurements on 249 pairs, whatever face was measured and with a pair's two barriers related by its measured gap, and were 0.45 eV off for electrons and 0.53 for holes (root mean square), with the largest misses on wide gaps. Their differences between two substrates under one metal beat predicting none, though for electrons only narrowly without the gaps of over 5 eV, but those between two metals on one substrate didn't: they were 0.44 eV off against 0.38, though 70% of those measured at 0.2 eV or more had the right sign. The works were compared with those of 62 pairs, mostly from liquid drops on ceramics or glass and then raised by 28% (the median by which the solid metals' calculated surface energies exceed their liquids' measured surface tensions), and were 0.76 J/m² too high on average, most of all on nitrides, SiC and diamond, and their differences were worse than predicting none (1.04 against 0.54 J/m²). The dipole is unchecked. Where two metals' barriers were calculated to differ by 0.65 eV or more, the measured difference was typically a third of that, so a ranking of metals is the calculation's, and may not hold in real contacts. The 25 electron barriers that were calculated at 0.6 eV or less, with 1.5 eV or more for holes, were 0.5 eV too low on average. About a fifth of the library was added after this comparison: most of its magnets, ordered alloys and semimetals, every crystal of over 24 atoms, and those with Pr, Nd or a noble gas. Eleven electron barriers with those metals, seven of them Cr's, were then 0.77 eV off, or 0.43 without Cr on BN, which was 2.2 eV too low. Three more were stopped unfinished.", "properties": {"electron barrier": {"bar": "missed, with an error in a change of substrate of 0.63 eV, against a bar of 0.40 and 1.31 for predicting no change", "least_change_taken_as_resolved": "0.65 eV"}, "hole barrier": {"bar": "missed, with an error in a change of substrate of 0.80 eV, against a bar of 0.40 and 1.71 for predicting no change", "least_change_taken_as_resolved": "0.8 eV"}}, "failed": {"a barrier's change between two metals on one substrate": "an error of 0.44 eV, against a bar of 0.40 and 0.38 for predicting no change", "work of separation": "an error in a change of 1.04 J/m², against a bar of 0.45 and 0.54 for predicting no change"}}, "known_limit": "Against measurements of liquid metals on crystals with a gap, this method's works of separation did worse than predicting no change. They are those of ideal, clean faces, and can be many times the measured ones, above all on diamond, SiC and nitrides.", "warnings": ["Only those faces of SrIn₂O₄ that have small cells were tried, so it may have one of lower energy.", "Nothing tests how far the two crystals would react in time, or whether this interface could be grown. Other faces, endings or oxygen contents can give very different values."], "caution": "Some of these results are doubtful; see the notes after them.", "substrate": {"formula": "SrIn2O4", "space_group": "Pnma", "lattice_lengths_A": [9.829, 3.275, 11.516], "face": "(100)", "cells_in_the_ending": 1, "outer_planes_before_relaxing": "O, In₂O at 0.4 Å, O at 1.0 Å, O at 1.4 Å", "on_the_relaxed_bare_face": "each element's outermost atom lies at a depth of 0.0 Å for O, 0.4 Å for In and 3.5 Å for Sr", "hse06_gap_eV": 3.49, "r2scan_rvv10_gap_without_spin_orbit_coupling_eV": 2.58, "spin_orbit_coupling_included": true, "bare_ionisation_energy_eV": 7.35, "bare_electron_affinity_eV": 3.86}, "film": {"formula": "PtSe2", "space_group": "P-3m1", "lattice_lengths_A": [3.73, 3.73, 5.346], "face": "(0001)", "cells_in_the_ending": 1, "outer_planes_before_relaxing": "Se, Pt at 1.3 Å, Se at 2.6 Å", "on_the_relaxed_bare_face": "each element's outermost atom lies at a depth of 0.0 Å for Se and 1.3 Å for Pt", "note": "The lattice lengths are the unstrained crystal's, and the bare levels the strained film's.", "bare_work_function_eV": 4.99}, "fit": "6 cells of PtSe₂(0001) on 2 of SrIn₂O₄(100), with [1-100] along [010], in 75.4 Å² and 166 atoms; the film is strained by +2.9% and +1.4% in the plane and −3.1% along its normal", "values": {"electron_barrier_eV": 1.7, "hole_barrier_eV": 1.79, "work_of_separation_J_per_m2": 0.61, "shortest_distance_across_A": 2.61, "interface_dipole_eV": -0.56}, "standard_errors": {"work_of_separation_J_per_m2": 0.01, "electron_barrier_eV": 0.34, "hole_barrier_eV": 0.34, "interface_dipole_eV": 1.45, "shortest_distance_across_A": 0.35}, "definitions": {"electron_barrier_eV": "The substrate's conduction edge less the Fermi level.", "hole_barrier_eV": "The Fermi level less the substrate's valence edge.", "work_of_separation_J_per_m2": "The energy to part the interface into two relaxed slabs, with the film still strained.", "shortest_distance_across_A": "The shortest distance between an atom of the substrate and one of the film.", "interface_dipole_eV": "How far joining raises the film's levels against the substrate's, from where a common vacuum level puts them.", "standard_errors": "Rough allowances for tied endings, a field in a slab, charge in r²SCAN's bands or a semimetal's gap on the k-mesh. They aren't statistical, and leave out the method's own error."}, "search": ["the learned potential PET-MAD, with D3's dispersion, relaxed 30 placings of 3 pairs of endings, and has a work of separation of 0.56 J/m² for this one", "SrIn₂O₄ ends, before relaxing and in one cell of its face, in O, In₂O at 0.4 Å, O at 1.0 Å, O at 1.4 Å", "PtSe₂ ends, before relaxing and in one cell of its face, in Se, Pt at 1.3 Å, Se at 2.6 Å"], "other_endings": ["in the same DFT with SrIn₂O₄ ending in O, Sr₂ at 0.4 Å, O at 0.8 Å, O at 1.7 Å, which ranks 0.01 J/m² behind: electron barrier 1.05 eV, hole barrier 2.43 eV, dipole +2.34 eV and work of separation 0.59 J/m², with a bare ionisation energy of 5.09 eV for SrIn₂O₄ and Se–O nearest across (its joined cell's furthest atom, of O, moved 0.34 Å; less sure, for states deep in a bare slab's gap)", "in the same DFT with SrIn₂O₄ ending in Sr, O at 0.4 Å, O at 1.2 Å, In₂O at 1.6 Å (the cut goes through a plane of Sr₂, and leaves it partly filled, with Sr), which ranks 0.07 J/m² behind: electron barrier 2.28 eV, hole barrier 1.20 eV, dipole +0.73 eV and work of separation 0.40 J/m², with a bare ionisation energy of 5.46 eV for SrIn₂O₄ and Se–O nearest across (its joined cell's furthest atom, of O, moved 0.26 Å)", "another pair of endings ties with the first, in this ranking or in the potential's alone, so its values could have come first"], "bonding": "shortest distance across 2.61 Å (Se–O, the film's atom first); contacts within 1.17 times their covalent radii and 0.7 Å of both atoms' shortest: Se–In 5.3 per nm² at 2.85–2.99 Å", "structure": {"cell_A": [[6.55, 0.0, 0.0], [0.0, 11.516, 0.0], [0.0, 0.0, 48.0]], "symbols": "O Sr Sr O O In O In O O In O In O O Sr Sr O O In O In O O In O In O O Sr Sr O O In O In O O In O In O O Sr Sr O O In O In O O In O In O O Sr Sr O O In O In O O In O In O O Sr Sr O O In O In O O In O In O O Sr Sr O O In O In O O In O In O O Sr Sr O O In O In O O In O In O Se Pt Se Se Pt Se Se Pt Se Se Pt Se Se Pt Se Se Pt Se Se Pt Se Se Pt Se Se Pt Se Se Pt Se Se Pt Se Se Pt Se Se Pt Se Se Pt Se Se Pt Se Se Pt Se Se Pt Se Se Pt Se", "substrate_atoms": 112, "positions_from_the_learned_potential_A": [[2.46, 7.84, 7.22], [0.82, 9.39, 7.42], [2.46, 3.89, 7.72], [0.82, 2.05, 7.95], [0.82, 5.4, 8.68], [2.45, 6.97, 9.08], [2.46, 10.64, 9.0], [2.46, 1.25, 9.2], [0.82, 8.21, 9.81], [2.46, 3.24, 10.18], [0.82, 10.22, 10.56], [0.82, 0.82, 10.69], [0.82, 4.53, 10.72], [2.46, 5.98, 11.06], [2.46, 9.62, 11.93], [0.82, 7.52, 12.3], [2.46, 1.76, 12.41], [0.82, 3.83, 12.78], [0.82, 0.24, 13.62], [2.46, 10.29, 14.01], [2.46, 6.62, 14.02], [2.46, 4.48, 14.12], [0.82, 9.01, 14.59], [2.46, 2.5, 15.03], [0.82, 7.04, 15.5], [0.82, 4.9, 15.6], [0.82, 1.22, 15.61], [2.46, 11.28, 16.0], [2.46, 7.68, 16.84], [0.82, 9.76, 17.21], [2.46, 4.0, 17.32], [0.82, 1.93, 17.69], [0.82, 5.52, 18.53], [2.46, 6.98, 18.93], [2.46, 10.66, 18.93], [2.46, 1.28, 19.04], [0.82, 8.26, 19.5], [2.46, 3.25, 19.94], [0.82, 10.24, 20.41], [0.82, 0.86, 20.52], [0.82, 4.53, 20.52], [2.46, 6.01, 20.88], [2.45, 9.57, 21.74], [0.82, 7.53, 22.04], [2.46, 1.76, 22.22], [0.82, 3.86, 22.6], [0.82, 0.15, 23.35], [2.45, 10.26, 23.88], [2.46, 6.65, 23.8], [2.46, 4.42, 24.08], [0.82, 8.92, 24.39], [2.48, 2.4, 24.72], [0.81, 7.0, 25.13], [0.81, 4.94, 25.36], [0.83, 1.17, 25.31], [2.45, 11.36, 25.75], [5.73, 7.84, 7.22], [4.09, 9.39, 7.42], [5.73, 3.89, 7.72], [4.09, 2.05, 7.95], [4.09, 5.4, 8.68], [5.73, 6.97, 9.08], [5.73, 10.64, 9.0], [5.73, 1.25, 9.2], [4.09, 8.21, 9.81], [5.73, 3.24, 10.18], [4.09, 10.22, 10.56], [4.09, 0.82, 10.69], [4.09, 4.53, 10.72], [5.73, 5.98, 11.06], [5.73, 9.62, 11.93], [4.09, 7.52, 12.3], [5.73, 1.76, 12.41], [4.09, 3.83, 12.78], [4.09, 0.24, 13.62], [5.73, 10.29, 14.01], [5.73, 6.62, 14.02], [5.73, 4.48, 14.12], [4.09, 9.01, 14.59], [5.73, 2.5, 15.03], [4.09, 7.04, 15.5], [4.09, 4.9, 15.6], [4.09, 1.22, 15.61], [5.73, 11.28, 16.0], [5.73, 7.68, 16.84], [4.09, 9.76, 17.21], [5.73, 4.0, 17.32], [4.09, 1.93, 17.69], [4.09, 5.52, 18.53], [5.73, 6.98, 18.93], [5.73, 10.66, 18.93], [5.73, 1.28, 19.04], [4.09, 8.26, 19.5], [5.73, 3.25, 19.94], [4.09, 10.24, 20.41], [4.09, 0.86, 20.52], [4.09, 4.53, 20.52], [5.73, 6.01, 20.88], [5.74, 9.57, 21.74], [4.09, 7.53, 22.03], [5.74, 1.76, 22.22], [4.09, 3.88, 22.62], [4.1, 0.14, 23.35], [5.75, 10.26, 23.89], [5.72, 6.65, 23.8], [5.72, 4.42, 24.08], [4.1, 8.96, 24.32], [5.72, 2.4, 24.71], [4.09, 7.08, 25.13], [4.09, 5.06, 25.42], [4.1, 1.13, 25.28], [5.77, 11.38, 25.77], [2.84, 6.31, 40.78], [1.75, 4.39, 39.52], [3.94, 4.39, 38.27], [2.88, 6.32, 35.62], [1.79, 4.4, 34.36], [3.98, 4.4, 33.1], [2.95, 6.28, 30.45], [1.87, 4.38, 29.19], [4.06, 4.32, 27.98], [2.84, 10.15, 40.78], [1.75, 8.23, 39.52], [3.94, 8.23, 38.27], [2.88, 10.16, 35.62], [1.79, 8.24, 34.36], [3.98, 8.24, 33.1], [2.92, 10.13, 30.49], [1.83, 8.25, 29.21], [4.01, 8.19, 27.89], [6.11, 8.23, 40.78], [5.03, 6.31, 39.52], [0.67, 6.31, 38.27], [6.15, 8.24, 35.62], [5.07, 6.32, 34.36], [0.71, 6.32, 33.1], [6.21, 8.24, 30.44], [5.11, 6.31, 29.17], [0.76, 6.39, 27.94], [2.84, 2.47, 40.78], [1.75, 0.55, 39.52], [3.94, 0.55, 38.27], [2.88, 2.48, 35.62], [1.79, 0.56, 34.36], [3.98, 0.56, 33.1], [2.9, 2.5, 30.52], [1.82, 0.55, 29.3], [4.01, 0.59, 28.1], [6.11, 0.55, 40.78], [5.03, 10.15, 39.52], [0.67, 10.15, 38.27], [6.15, 0.56, 35.62], [5.07, 10.16, 34.36], [0.71, 10.15, 33.1], [6.18, 0.48, 30.54], [5.13, 10.15, 29.21], [0.76, 10.18, 27.95], [6.11, 4.39, 40.78], [5.03, 2.47, 39.52], [0.67, 2.47, 38.27], [6.15, 4.4, 35.62], [5.07, 2.48, 34.36], [0.71, 2.48, 33.1], [6.21, 4.45, 30.48], [5.11, 2.47, 29.33], [0.73, 2.44, 28.03]], "relaxed_positions_A": [[2.46, 7.84, 7.22], [0.82, 9.39, 7.42], [2.46, 3.89, 7.72], [0.82, 2.05, 7.95], [0.82, 5.4, 8.68], [2.45, 6.97, 9.08], [2.46, 10.64, 9.0], [2.46, 1.25, 9.2], [0.82, 8.21, 9.81], [2.46, 3.24, 10.18], [0.82, 10.22, 10.56], [0.82, 0.82, 10.69], [0.82, 4.53, 10.72], [2.46, 5.98, 11.06], [2.46, 9.62, 11.93], [0.82, 7.52, 12.3], [2.46, 1.76, 12.41], [0.82, 3.83, 12.78], [0.82, 0.24, 13.62], [2.46, 10.29, 14.01], [2.46, 6.62, 14.02], [2.46, 4.48, 14.12], [0.82, 9.01, 14.59], [2.46, 2.5, 15.03], [0.82, 7.04, 15.5], [0.82, 4.9, 15.6], [0.82, 1.22, 15.61], [2.46, 11.28, 16.0], [2.46, 7.68, 16.84], [0.82, 9.76, 17.21], [2.46, 4.0, 17.32], [0.82, 1.93, 17.69], [0.82, 5.52, 18.53], [2.46, 6.98, 18.93], [2.46, 10.66, 18.93], [2.46, 1.28, 19.04], [0.82, 8.26, 19.5], [2.46, 3.25, 19.94], [0.82, 10.24, 20.41], [0.82, 0.86, 20.52], [0.82, 4.53, 20.52], [2.46, 6.01, 20.89], [2.45, 9.56, 21.75], [0.82, 7.52, 22.03], [2.46, 1.77, 22.21], [0.82, 3.85, 22.61], [0.82, 0.16, 23.36], [2.45, 10.26, 23.87], [2.45, 6.64, 23.81], [2.45, 4.42, 24.08], [0.82, 8.93, 24.39], [2.48, 2.41, 24.74], [0.81, 7.0, 25.12], [0.81, 4.94, 25.37], [0.83, 1.18, 25.3], [2.44, 11.35, 25.75], [5.73, 7.84, 7.22], [4.09, 9.39, 7.42], [5.73, 3.89, 7.72], [4.09, 2.05, 7.95], [4.09, 5.4, 8.68], [5.73, 6.97, 9.08], [5.73, 10.64, 9.0], [5.73, 1.25, 9.2], [4.09, 8.21, 9.81], [5.73, 3.24, 10.18], [4.09, 10.22, 10.56], [4.09, 0.82, 10.69], [4.09, 4.53, 10.72], [5.73, 5.98, 11.06], [5.73, 9.62, 11.93], [4.09, 7.52, 12.3], [5.73, 1.76, 12.41], [4.09, 3.83, 12.78], [4.09, 0.24, 13.62], [5.73, 10.29, 14.01], [5.73, 6.62, 14.02], [5.73, 4.48, 14.12], [4.09, 9.01, 14.59], [5.73, 2.5, 15.03], [4.09, 7.04, 15.5], [4.09, 4.9, 15.6], [4.09, 1.22, 15.61], [5.73, 11.28, 16.0], [5.73, 7.68, 16.84], [4.09, 9.76, 17.21], [5.73, 4.0, 17.32], [4.09, 1.93, 17.69], [4.09, 5.52, 18.53], [5.73, 6.98, 18.93], [5.73, 10.66, 18.93], [5.73, 1.28, 19.04], [4.09, 8.26, 19.5], [5.73, 3.25, 19.94], [4.09, 10.24, 20.41], [4.09, 0.86, 20.52], [4.09, 4.53, 20.52], [5.73, 6.0, 20.89], [5.74, 9.56, 21.75], [4.09, 7.52, 22.03], [5.74, 1.77, 22.21], [4.09, 3.88, 22.64], [4.1, 0.15, 23.35], [5.75, 10.26, 23.88], [5.71, 6.64, 23.8], [5.72, 4.42, 24.08], [4.1, 8.96, 24.31], [5.71, 2.41, 24.72], [4.08, 7.09, 25.14], [4.08, 5.06, 25.44], [4.1, 1.13, 25.27], [5.77, 11.38, 25.78], [2.83, 6.3, 40.7], [1.75, 4.38, 39.44], [3.94, 4.38, 38.19], [2.87, 6.31, 35.54], [1.79, 4.39, 34.28], [3.98, 4.39, 33.02], [2.94, 6.28, 30.44], [1.86, 4.38, 29.19], [4.05, 4.32, 27.94], [2.83, 10.14, 40.7], [1.75, 8.22, 39.44], [3.94, 8.22, 38.19], [2.87, 10.15, 35.54], [1.79, 8.23, 34.28], [3.98, 8.22, 33.02], [2.92, 10.13, 30.47], [1.82, 8.25, 29.19], [4.02, 8.19, 27.86], [6.11, 8.22, 40.7], [5.02, 6.3, 39.44], [0.67, 6.3, 38.19], [6.15, 8.23, 35.54], [5.06, 6.31, 34.28], [0.7, 6.31, 33.02], [6.2, 8.24, 30.42], [5.1, 6.3, 29.16], [0.76, 6.39, 27.92], [2.83, 2.46, 40.7], [1.75, 0.54, 39.44], [3.94, 0.54, 38.19], [2.87, 2.47, 35.54], [1.79, 0.55, 34.28], [3.98, 0.55, 33.02], [2.9, 2.51, 30.5], [1.82, 0.55, 29.27], [4.01, 0.59, 28.07], [6.11, 0.54, 40.7], [5.02, 10.14, 39.44], [0.67, 10.14, 38.19], [6.15, 0.55, 35.54], [5.06, 10.15, 34.28], [0.7, 10.14, 33.02], [6.18, 0.49, 30.52], [5.13, 10.16, 29.19], [0.75, 10.18, 27.92], [6.11, 4.38, 40.7], [5.02, 2.46, 39.44], [0.67, 2.46, 38.19], [6.15, 4.39, 35.54], [5.06, 2.47, 34.28], [0.7, 2.47, 33.02], [6.2, 4.45, 30.47], [5.11, 2.47, 29.32], [0.73, 2.45, 28.0]], "largest_force_eV_per_A": 0.052}, "notes_on_the_results": {"warnings": ["PtSe₂ has few states at its Fermi level, which its faces, strain or doping can therefore move, and it's calculated without spin–orbit coupling. On this k-mesh its slab shows a gap of 0.23 eV, within which that level is unsure, and the standard errors allow half of it.", "The calculated cell of PtSe₂ differs in shape from its measured one by over 5%, so the fit and the strains may not be the real crystal's."]}, "run_times": ["structure search with the learned potential PET-MAD and D3 (166 atoms): 431 s on 16 vCPUs (AMD EPYC).", "r²SCAN+rVV10 potentials and edges of a bulk crystal in our DFT code (28 atoms): 10 s on 16 vCPUs (AMD EPYC).", "HSE06 band edges of a bulk crystal in our DFT code (28 atoms): 8 s on 60 vCPUs (AMD EPYC).", "r²SCAN+rVV10 relaxation of a slab in our DFT code, 7 runs (54 to 166 atoms): 83 to 982 s each on 16 vCPUs (AMD EPYC, Intel Xeon).", "r²SCAN+rVV10 single point of a slab in our DFT code, 3 runs (166 atoms): 500 to 760 s each on 60 vCPUs (Intel Xeon).", "r²SCAN+rVV10 single point of a slab in our DFT code, 4 runs (54 to 112 atoms): 127 to 278 s each on 16 vCPUs (AMD EPYC)."]}